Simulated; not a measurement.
{"subject": "A step of wet etching: the Ga–O bond of Ga(OH)₂(H₂O)–OSi(OH)₃, attacked in water by H₂O₂, keeping its O–O bond, with 3 further water molecules", "context": "The cluster is a free molecule that stands for one site of a silicate of Ga, with no lattice to hold it. A metal starts with at most four neighbours here, fewer than it has in many solids, and so may react far more easily than its film. Its levels include its uptake of water, which is taken to be fast, so they aren't like for like with a nonmetal's. It can take up only the case's own few waters, which it shares with any second metal, so it may still have too few. The etchant is met in peroxide baths. Clusters and etchants are crossed systematically, so this needn't be a workable etch, and one step's rate isn't a film's etch rate.", "cluster_smiles": "O[Si](O)(O)[O:2][Ga:1]([OH])([OH])<-[OH2]", "etchant_smiles": "[OH:3]O", "numbered_atoms": "1 is the centre, 2 leaves it, and 3 or an atom like it attacks. Protons on N, O, S and halogens are free to move, so the names are of the starting forms.", "total_charge": 0, "method": {"search": "A learned potential (OrbMol-v2), with a correction for the solvent that we fitted to DFT, searched at random for the complexes, intermediates and saddles, with protons passing directly or by way of the other molecules. It kept only paths on which the named etchant breaks the named bond, though a water may bind the centre too, and which leave the cluster's other bonds whole. So an attack by another of the molecules, on another bond or on a capping group may be faster. It also left out structures with a further bridge to a metal, which can be much lower. Most of that search ran on a quicker network that we taught to copy the potential, which then refined the lowest. A second search tried more of the waters on each metal, and other ways of sharing them and their protons, at the minima and saddles of the likelier paths, and a third did so again at those that then seemed to decide the barrier. DFT converged those that seemed clearly lower, and ωB97M-V chose among them. B3LYP-D4 binds each of a metal's ligands about 10 kJ/mol more weakly than ωB97M-V. That, and its liking for H₃O⁺, were then allowed for in choosing those forms, the paths and the side wells. All structures are closed shells, so no path by way of radicals, or of the solid's own electrons and holes, was searched.", "structures_and_vibrations": "B3LYP-D4 in PySCF, in a C-PCM continuum of water with SMD's radii (but at least 2 Å for metals), then converged the lowest candidates, followed each saddle downhill to both its ends by relaxations in short steps, and gave the vibrations, by differences of its forces. Its basis is def2-SVP on H to F, and def2-TZVP on heavier atoms without the main groups' f functions, with diffuse functions on N, chalcogens and halogens. Every structure, vibration and energy here is from DFT or beyond. ", "energies": "Final energies are single points by PySCF, in the def2-TZVPD basis with density fitting, in SMD's continuum of water at 25 °C, with SMD18's radii for Br and I and at least 2 Å for each metal. Elements past Kr have def2's scalar-relativistic core potentials, and there is no other relativity, no spin–orbit coupling and no counterpoise correction. The second continuum is C-PCM, with 1.2 times the van der Waals radii (1.32 Å for H, and at least 2.4 Å for metals) and no surface tensions. The values in a vacuum are on the same structures. There most ions with two or more negative charges don't bind their last electrons, which only the basis holds in. CCSD(T) is a composite estimate of its basis limit in a vacuum, with ωB97M-V's solvation energy added: Hartree–Fock in quadruple zeta, MP2's correlation extrapolated from triple and quadruple zeta (both by PySCF), and Psi4's DLPNO-CCSD(T) less its local MP2 in triple zeta, with its normal cut-offs, but for a tight one on pairs and looser ones on triples. The bases are jun-cc-pV(n+d)Z for H, B to F and Al to Cl, cc-pwCVnZ for the d block, and aug-cc-pwCVnZ less its highest diffuse shell for the heavier p block, with core potentials from Cu on. The d block's outer cores and the heavier p block's d shells are correlated, and other cores are frozen. On 14 small reactions of ours, the local approximation was 0.014 eV (0.6% of their mean size) from canonical CCSD(T) on average, and at most 0.04 eV (3%), and bound every complex a little too weakly.", "charges_and_bond_orders": "Charges, Wiberg's bond orders (both in intrinsic atomic orbitals) and frontier levels are ωB97M-V's in SMD. Atoms are numbered by their lines in that point's own structure, and angles are in degrees.", "free_energies": "A free energy adds to each method's energy the zero-point and thermal terms of a rigid rotor and harmonic oscillator, with Grimme's free-rotor entropy for soft modes, at 1 mol/L. Each state is the lowest arrangement that was found for it, with no symmetry number or entropy of conformers, so values are for one bond. Changes of conformer and of hydrogen bonds, the moves of protons away from an intermediate's centre or within the reactants' and products' complexes, and a metal's uptake of water are all taken to be fast.", "barriers_and_rates": "The barrier is the largest rise in free energy along the path, from the separate reactants, their complex, or any intermediate that is reached before that rise's top. B3LYP-D4, with estimated thermal terms, judges which minima off the path are so reached. But where such a minimum seemed deep enough to raise the barrier, and its way in lay within about 30 kJ/mol of that top, ωB97M-V at 25 °C settles it for all methods. Every method's barrier is along the path that is lowest by ωB97M-V, which needn't be its own lowest. Rates are Eyring's, with no tunnelling or recrossing. The continuum is that of pure water at 25 °C at every temperature, which is a rough stand-in for a hot or concentrated bath, and its own entropy is counted in the energy. Bringing molecules together costs a gas's entropy here, so a barrier from the separate reactants probably grows too fast with temperature, by roughly 15 kJ/mol in 100 K, and these rates give no reliable activation energy."}, "known_errors": "These calculations missed their check against measurements, in every method. On 31 measured rates of molecules in water, ωB97M-V's barriers are 13 kJ/mol (17%) off on average, which is over a hundredfold in rate. It orders 49 of 53 clearly different pairs of molecules' rates rightly, but its differences are about as far off as the measured ones are large. Against 19 etch rates of Si, Ge and their compounds, each taken as one site's barrier, it's 27 kJ/mol (30%) off, and orders only 16 of 21 clear pairs rightly, so it doesn't predict selectivities. Its 22 activation energies are 30 kJ/mol (51%) too low on average. No molecule tested an oxidation, fluoride's attack on Si, or any bond of Si or Ge but Si–O, and nothing tested HfO₂, ZrO₂, a low-k film or any III–V compound but AlN. For metals, ωB97M-V's barriers are 15 kJ/mol (29%) too low on average for eight exchanges on dissolved Al and Ga. Against nine etch rates of metals' oxides they are 44 (54%) too low, and order only 8 of 14 clear pairs rightly. In our own tests, three new searches in place of the one, with an earlier and less thorough way of following them up, moved 102 barriers by 4 kJ/mol (6%) on average, 13 of them by over 10, and by at most 26. Converging and vibrating the structures again in a triple-zeta basis on every atom moved 21 smaller cases' barriers by 1.2 kJ/mol (1.4%) on average, and by at most 4. The forces leave out the grid's response. Adding it, on a finer grid, moved 34 structures' free energies by 0.3 kJ/mol on average (0.4% of a typical barrier), and by at most 3.", "separate_reactants": {"about": "The zero of every level is the cluster alone at 1 mol/L, and the etchant together with its waters at 1 mol/L, each in the continuum. Its metal has taken up no more water there, so the other levels include any that it then binds.", "cluster": {"centre": "Ga6", "centre's_charge": 1.41, "centre's_neighbours": [{"atoms": "Ga6–O5", "group": "O(Si), which leaves", "length_ang": 1.839, "bond_order": 0.61, "charge": -1.03, "hydrogen_bonds_accepted": 0}, {"atoms": "Ga6–O7", "group": "OH", "length_ang": 1.827, "bond_order": 0.72, "charge": -0.93, "hydrogen_bonds_accepted": 0, "angle_from_the_leaving_atom": 117}, {"atoms": "Ga6–O8", "group": "OH", "length_ang": 1.824, "bond_order": 0.72, "charge": -0.93, "hydrogen_bonds_accepted": 0, "angle_from_the_leaving_atom": 110}, {"atoms": "Ga6–O9", "group": "OH₂", "length_ang": 2.008, "bond_order": 0.38, "charge": -0.69, "hydrogen_bonds_accepted": 0, "angle_from_the_leaving_atom": 99}], "highest_filled_eV": -11.0, "lowest_empty_eV": 0.36}, "etchant_with_its_waters": {"molecules": "H₂O₂ + 3 H₂O", "highest_filled_eV": -10.452}}, "mechanism": "binding first: the metal takes a new group, beside its waters or in place of one, and the bond breaks afterwards", "lowest_path_found": [{"point": "the reactants' complex", "molecules": "GaSiH₇O₇ + H₂O₂ + 3 H₂O", "free_energy_at_25_C_kJ_per_mol": {"ωB97M-V": -8.5, "PBE0-D3(BJ)": -17.2, "r²SCAN-D4": -22.7, "LC-ωPBE-D3(BJ)": -7.0, "ωB97M-V in C-PCM": -7.8}, "energy_without_thermal_terms_by_ωB97M-V_kJ_per_mol": -86.9, "centre": "Ga6", "centre's_charge": 1.39, "centre's_neighbours": [{"atoms": "Ga6–O5", "group": "O(Si), which leaves", "length_ang": 1.852, "bond_order": 0.6, "charge": -1.0, "hydrogen_bonds_accepted": 1}, {"atoms": "Ga6–O7", "group": "OH", "length_ang": 1.838, "bond_order": 0.69, "charge": -0.87, "hydrogen_bonds_accepted": 1, "angle_from_the_leaving_atom": 116}, {"atoms": "Ga6–O8", "group": "OH", "length_ang": 1.842, "bond_order": 0.68, "charge": -0.87, "hydrogen_bonds_accepted": 1, "angle_from_the_leaving_atom": 105}, {"atoms": "Ga6–O9", "group": "OH₂", "length_ang": 1.942, "bond_order": 0.45, "charge": -0.72, "hydrogen_bonds_accepted": 0, "angle_from_the_leaving_atom": 105}]}, {"point": "saddle 1", "what": "Between the two ends of its descents, Ga6–O11 forms.", "unstable_mode_per_cm": "57i", "that_mode_mostly_changes": ["Ga6–O11"], "free_energy_at_25_C_kJ_per_mol": {"ωB97M-V": 10.8, "PBE0-D3(BJ)": 7.8, "r²SCAN-D4": 0.2, "LC-ωPBE-D3(BJ)": 15.0, "ωB97M-V in C-PCM": 2.6}, "energy_without_thermal_terms_by_ωB97M-V_kJ_per_mol": -62.8, "centre": "Ga6", "centre's_charge": 1.36, "centre's_neighbours": [{"atoms": "Ga6–O5", "group": "O(Si), which leaves", "length_ang": 1.857, "bond_order": 0.58, "charge": -1.0, "hydrogen_bonds_accepted": 1}, {"atoms": "Ga6–O8", "group": "OH", "length_ang": 1.835, "bond_order": 0.68, "charge": -0.87, "hydrogen_bonds_accepted": 1, "angle_from_the_leaving_atom": 114}, {"atoms": "Ga6–O9", "group": "OH", "length_ang": 1.84, "bond_order": 0.68, "charge": -0.9, "hydrogen_bonds_accepted": 1, "angle_from_the_leaving_atom": 115}, {"atoms": "Ga6–O11", "group": "OH(O)", "length_ang": 2.847, "bond_order": 0.1, "charge": -0.41, "hydrogen_bonds_accepted": 0, "angle_from_the_leaving_atom": 76}, {"atoms": "Ga6–O13", "group": "OH₂", "length_ang": 1.978, "bond_order": 0.43, "charge": -0.7, "hydrogen_bonds_accepted": 0, "angle_from_the_leaving_atom": 104}]}, {"point": "intermediate 1", "what": "an intermediate with the bond whole, and a new group other than water on the metal", "molecules": "GaSiH₉O₉ + 3 H₂O", "free_energy_at_25_C_kJ_per_mol": {"ωB97M-V": 2.4, "PBE0-D3(BJ)": 3.3, "r²SCAN-D4": -5.8, "LC-ωPBE-D3(BJ)": 7.6, "ωB97M-V in C-PCM": -4.3}, "energy_without_thermal_terms_by_ωB97M-V_kJ_per_mol": -64.8, "centre": "Ga6", "centre's_charge": 1.33, "centre's_neighbours": [{"atoms": "Ga6–O5", "group": "O(Si), which leaves", "length_ang": 1.844, "bond_order": 0.59, "charge": -1.02, "hydrogen_bonds_accepted": 0}, {"atoms": "Ga6–O7", "group": "OH", "length_ang": 1.832, "bond_order": 0.71, "charge": -0.93, "hydrogen_bonds_accepted": 0, "angle_from_the_leaving_atom": 118}, {"atoms": "Ga6–O8", "group": "OH", "length_ang": 1.859, "bond_order": 0.62, "charge": -0.89, "hydrogen_bonds_accepted": 1, "angle_from_the_leaving_atom": 119}, {"atoms": "Ga6–O9", "group": "OH₂", "length_ang": 2.026, "bond_order": 0.39, "charge": -0.71, "hydrogen_bonds_accepted": 0, "angle_from_the_leaving_atom": 97}, {"atoms": "Ga6–O11", "group": "OH(O)", "length_ang": 2.422, "bond_order": 0.2, "charge": -0.39, "hydrogen_bonds_accepted": 0, "angle_from_the_leaving_atom": 84}]}, {"point": "saddle 2", "what": "Between the two ends of its descents, H20 moves from O14 to O9 and H28 moves from O11 to O14.", "unstable_mode_per_cm": "395i", "that_mode_mostly_changes": ["O11–H28", "O14–H28"], "free_energy_at_25_C_kJ_per_mol": {"ωB97M-V": 18.1, "PBE0-D3(BJ)": 4.8, "r²SCAN-D4": -3.8, "LC-ωPBE-D3(BJ)": 16.2, "ωB97M-V in C-PCM": 13.9}, "energy_without_thermal_terms_by_ωB97M-V_kJ_per_mol": -40.7, "centre": "Ga6", "centre's_charge": 1.38, "centre's_neighbours": [{"atoms": "Ga6–O5", "group": "O(Si), which leaves", "length_ang": 1.849, "bond_order": 0.6, "charge": -1.0, "hydrogen_bonds_accepted": 1}, {"atoms": "Ga6–O7", "group": "OH", "length_ang": 1.839, "bond_order": 0.68, "charge": -0.87, "hydrogen_bonds_accepted": 1, "angle_from_the_leaving_atom": 112}, {"atoms": "Ga6–O8", "group": "OH", "length_ang": 1.836, "bond_order": 0.68, "charge": -0.88, "hydrogen_bonds_accepted": 1, "angle_from_the_leaving_atom": 109}, {"atoms": "Ga6–O11", "group": "O(O)", "length_ang": 1.953, "bond_order": 0.45, "charge": -0.45, "hydrogen_bonds_accepted": 1, "angle_from_the_leaving_atom": 104}], "other_changing_bonds": [{"atoms": "O9–H20", "length_ang": 1.529, "bond_order": 0.2}, {"atoms": "O11–H28", "length_ang": 1.23, "bond_order": 0.39}, {"atoms": "O14–H20", "length_ang": 1.034, "bond_order": 0.64}, {"atoms": "O14–H28", "length_ang": 1.184, "bond_order": 0.44}]}, {"point": "intermediate 2", "what": "an intermediate with the bond whole, and a new group other than water on the metal", "molecules": "GaSiH₇O₈ + 4 H₂O", "free_energy_at_25_C_kJ_per_mol": {"ωB97M-V": -0.8, "PBE0-D3(BJ)": -9.2, "r²SCAN-D4": -14.8, "LC-ωPBE-D3(BJ)": 0.3, "ωB97M-V in C-PCM": -4.5}, "energy_without_thermal_terms_by_ωB97M-V_kJ_per_mol": -67.7, "centre": "Ga6", "centre's_charge": 1.38, "centre's_neighbours": [{"atoms": "Ga6–O5", "group": "O(Si), which leaves", "length_ang": 1.828, "bond_order": 0.65, "charge": -1.01, "hydrogen_bonds_accepted": 0}, {"atoms": "Ga6–O7", "group": "OH", "length_ang": 1.819, "bond_order": 0.75, "charge": -0.92, "hydrogen_bonds_accepted": 0, "angle_from_the_leaving_atom": 112}, {"atoms": "Ga6–O8", "group": "OH₂", "length_ang": 1.931, "bond_order": 0.46, "charge": -0.72, "hydrogen_bonds_accepted": 0, "angle_from_the_leaving_atom": 107}, {"atoms": "Ga6–O11", "group": "O(O)", "length_ang": 1.9, "bond_order": 0.53, "charge": -0.51, "hydrogen_bonds_accepted": 2, "angle_from_the_leaving_atom": 109}]}, {"point": "saddle 3", "what": "Between the two ends of its descents, H22 moves from O12 to O5 and H25 moves from O9 to O12.", "unstable_mode_per_cm": "560i", "that_mode_mostly_changes": ["O12–H22", "O5–H22"], "free_energy_at_25_C_kJ_per_mol": {"ωB97M-V": 30.7, "PBE0-D3(BJ)": 17.5, "r²SCAN-D4": 6.8, "LC-ωPBE-D3(BJ)": 30.5, "ωB97M-V in C-PCM": 26.4}, "energy_without_thermal_terms_by_ωB97M-V_kJ_per_mol": -36.7, "centre": "Ga6", "centre's_charge": 1.37, "centre's_neighbours": [{"atoms": "Ga6–O5", "group": "OH(Si), which leaves", "length_ang": 1.934, "bond_order": 0.47, "charge": -0.91, "hydrogen_bonds_accepted": 0}, {"atoms": "Ga6–O7", "group": "OH", "length_ang": 1.838, "bond_order": 0.69, "charge": -0.87, "hydrogen_bonds_accepted": 1, "angle_from_the_leaving_atom": 109}, {"atoms": "Ga6–O8", "group": "OH", "length_ang": 1.837, "bond_order": 0.69, "charge": -0.88, "hydrogen_bonds_accepted": 1, "angle_from_the_leaving_atom": 104}, {"atoms": "Ga6–O11", "group": "O(O)", "length_ang": 1.892, "bond_order": 0.56, "charge": -0.54, "hydrogen_bonds_accepted": 1, "angle_from_the_leaving_atom": 103}], "other_changing_bonds": [{"atoms": "O5–H22", "length_ang": 1.19, "bond_order": 0.42}, {"atoms": "O9–H25", "length_ang": 1.596, "bond_order": 0.16}, {"atoms": "O12–H22", "length_ang": 1.229, "bond_order": 0.4}]}, {"point": "intermediate 3", "what": "an intermediate with the bond whole, and a new group other than water on the metal", "molecules": "GaSiH₉O₉ + 3 H₂O", "free_energy_at_25_C_kJ_per_mol": {"ωB97M-V": 19.2, "PBE0-D3(BJ)": 18.2, "r²SCAN-D4": 3.0, "LC-ωPBE-D3(BJ)": 26.7, "ωB97M-V in C-PCM": 9.5}, "energy_without_thermal_terms_by_ωB97M-V_kJ_per_mol": -55.7, "centre": "Ga6", "centre's_charge": 1.33, "centre's_neighbours": [{"atoms": "Ga6–O5", "group": "OH(Si), which leaves", "length_ang": 2.103, "bond_order": 0.33, "charge": -0.85, "hydrogen_bonds_accepted": 0}, {"atoms": "Ga6–O7", "group": "OH", "length_ang": 1.857, "bond_order": 0.64, "charge": -0.89, "hydrogen_bonds_accepted": 1, "angle_from_the_leaving_atom": 93}, {"atoms": "Ga6–O8", "group": "OH", "length_ang": 1.851, "bond_order": 0.65, "charge": -0.87, "hydrogen_bonds_accepted": 1, "angle_from_the_leaving_atom": 90}, {"atoms": "Ga6–O11", "group": "O(O)", "length_ang": 1.912, "bond_order": 0.55, "charge": -0.53, "hydrogen_bonds_accepted": 1, "angle_from_the_leaving_atom": 86}, {"atoms": "Ga6–O13", "group": "OH₂", "length_ang": 2.111, "bond_order": 0.33, "charge": -0.69, "hydrogen_bonds_accepted": 0, "angle_from_the_leaving_atom": 172}]}, {"point": "saddle 4", "what": "Between the two ends of its descents, Ga6–O5 breaks.", "unstable_mode_per_cm": "61i", "that_mode_mostly_changes": ["O5–Ga6"], "free_energy_at_25_C_kJ_per_mol": {"ωB97M-V": 37.2, "PBE0-D3(BJ)": 36.2, "r²SCAN-D4": 22.9, "LC-ωPBE-D3(BJ)": 45.7, "ωB97M-V in C-PCM": 32.6}, "energy_without_thermal_terms_by_ωB97M-V_kJ_per_mol": -42.1, "centre": "Ga6", "centre's_charge": 1.36, "centre's_neighbours": [{"atoms": "Ga6–O5", "group": "OH(Si), which leaves", "length_ang": 2.752, "bond_order": 0.11, "charge": -0.9, "hydrogen_bonds_accepted": 0}, {"atoms": "Ga6–O7", "group": "OH", "length_ang": 1.844, "bond_order": 0.66, "charge": -0.88, "hydrogen_bonds_accepted": 1, "angle_from_the_leaving_atom": 75}, {"atoms": "Ga6–O8", "group": "OH", "length_ang": 1.83, "bond_order": 0.7, "charge": -0.88, "hydrogen_bonds_accepted": 1, "angle_from_the_leaving_atom": 78}, {"atoms": "Ga6–O9", "group": "OH₂", "length_ang": 1.996, "bond_order": 0.42, "charge": -0.69, "hydrogen_bonds_accepted": 0, "angle_from_the_leaving_atom": 178}, {"atoms": "Ga6–O10", "group": "O(O)", "length_ang": 1.894, "bond_order": 0.56, "charge": -0.52, "hydrogen_bonds_accepted": 1, "angle_from_the_leaving_atom": 84}]}, {"point": "the products' complex", "molecules": "GaH₅O₅ + SiH₄O₄ + 3 H₂O", "free_energy_at_25_C_kJ_per_mol": {"ωB97M-V": 14.8, "PBE0-D3(BJ)": 5.5, "r²SCAN-D4": -0.4, "LC-ωPBE-D3(BJ)": 16.2, "ωB97M-V in C-PCM": 13.5}, "energy_without_thermal_terms_by_ωB97M-V_kJ_per_mol": -51.4, "centre": "Ga6", "centre's_charge": 1.39, "centre's_neighbours": [{"atoms": "Ga6–O5", "group": "OH(Si), which leaves", "length_ang": 3.678, "bond_order": 0, "charge": -0.91, "hydrogen_bonds_accepted": 1}, {"atoms": "Ga6–O7", "group": "OH", "length_ang": 1.84, "bond_order": 0.67, "charge": -0.87, "hydrogen_bonds_accepted": 1}, {"atoms": "Ga6–O8", "group": "OH", "length_ang": 1.833, "bond_order": 0.69, "charge": -0.88, "hydrogen_bonds_accepted": 1}, {"atoms": "Ga6–O9", "group": "OH₂", "length_ang": 1.953, "bond_order": 0.44, "charge": -0.71, "hydrogen_bonds_accepted": 0}, {"atoms": "Ga6–O11", "group": "O(O)", "length_ang": 1.877, "bond_order": 0.58, "charge": -0.53, "hydrogen_bonds_accepted": 1}]}], "barrier": {"at_25_C_kJ_per_mol": {"ωB97M-V": 45.8, "PBE0-D3(BJ)": 53.4, "r²SCAN-D4": 45.6, "LC-ωPBE-D3(BJ)": 52.7, "ωB97M-V in C-PCM": 40.4}, "range_over_the_methods_kJ_per_mol": 13.0, "that_range_as_percent_of_ωB97M-V's_barrier": 28, "by_ωB97M-V_it_runs": "from the reactants' complex to saddle 4", "its_parts_by_ωB97M-V_kJ_per_mol": {"energy_in_a_vacuum": 51.1, "the_continuum": -6.2, "zero_point_energy": -1.0, "thermal_enthalpy": -1.9, "minus_T_times_entropy": 3.8}, "the_same_rise_by_the_structures'_B3LYP-D4_kJ_per_mol": 56.2}, "rates": [{"celsius": 25, "barrier_by_ωB97M-V_kJ_per_mol": 45.8, "log10_of_the_rate_per_second_with_1_mol_per_L_of_etchant": {"ωB97M-V": 4.8, "PBE0-D3(BJ)": 3.4, "r²SCAN-D4": 4.8, "LC-ωPBE-D3(BJ)": 3.6, "ωB97M-V in C-PCM": 5.7}}, {"celsius": 80, "barrier_by_ωB97M-V_kJ_per_mol": 50.6, "log10_of_the_rate_per_second_with_1_mol_per_L_of_etchant": {"ωB97M-V": 5.4, "PBE0-D3(BJ)": 4.9, "r²SCAN-D4": 6.0, "LC-ωPBE-D3(BJ)": 4.1, "ωB97M-V in C-PCM": 6.1}}], "net_reaction": {"about": "That bond's reaction with the neutral reagent, between separate molecules in the continuum with no explicit water, each at 1 mol/L but for water, which is pure. Against eight measured equilibria, ωB97M-V's net reactions are 28 kJ/mol (109%) too favourable for the four in which HF replaces a borate's OH, and 6 (47%) off on average for the rest.", "smiles": "OO + O[Si](O)(O)[O][Ga]([OH])([OH])<-[OH2] >> O[O][Ga]([OH])([OH])<-[OH2] + O[Si](O)(O)O", "free_energy_at_25_C_kJ_per_mol": {"ωB97M-V": 21.2, "PBE0-D3(BJ)": 24.6, "r²SCAN-D4": 20.6, "LC-ωPBE-D3(BJ)": 24.8, "CCSD(T)": 20.1, "ωB97M-V in C-PCM": 28.0}, "energy_without_thermal_terms_by_ωB97M-V_kJ_per_mol": 34.9}, "other_saddles_or_held_points": {"about": "These are the structures' own B3LYP-D4 energies, with no thermal terms, above the reactants' complex. None is on the paths above.", "list": [{"between": ["the reactants' complex", "an intermediate with the bond whole, and a new group other than water on the metal"], "is_a_saddle": true, "energy_kJ_per_mol": 60.6, "changing_bonds_ang": ["Ga–O 2.73"]}, {"between": ["the reactants' complex", "intermediate 2"], "is_a_saddle": true, "energy_kJ_per_mol": 69.9, "changing_bonds_ang": ["Ga–O 2.03", "O–H 1.19", "O–H 1.23"]}, {"between": ["the products' complex", "an intermediate with the bond whole, and a new group other than water on the metal"], "is_a_saddle": false, "energy_kJ_per_mol": 69.9, "changing_bonds_ang": ["O–Ga 3.48"]}, {"between": ["intermediate 1", "an intermediate with the bond whole, and a new group other than water on the metal"], "is_a_saddle": true, "energy_kJ_per_mol": 78.5, "changing_bonds_ang": ["O–H 1.29", "O–H 1.53", "O–H 1.14", "O–H 1.04"]}, {"between": ["the reactants' complex", "intermediate 3"], "is_a_saddle": true, "energy_kJ_per_mol": 81.9, "changing_bonds_ang": ["O–H 1.27", "Ga–O 1.99", "O–H 1.59", "O–H 1.02", "O–H 1.16"]}]}, "starts_in_the_search": 10134, "series": ["M(OH)₂(H₂O)–OSi(OH)₃, in which what changes is the element M", "Ga(OH)₂(H₂O)–OSi(OH)₃ with each etchant"], "structures_ang": {"the separate cluster": ["O 2.175 2.097 0.348", "Si 1.292 0.785 0.771", "O 1.664 0.654 2.360", "O 1.770 -0.565 -0.073", "O -0.274 0.920 0.463", "Ga -1.566 0.011 -0.479", "O -2.852 -0.854 0.489", "O -2.176 1.030 -1.864", "O -0.407 -1.412 -1.295", "H 2.099 2.431 -0.558", "H 1.258 -0.062 2.871", "H 2.695 -0.855 -0.067", "H -2.488 -1.242 1.300", "H -3.017 0.698 -2.213", "H 0.519 -1.312 -0.933", "H -0.692 -2.325 -1.120"], "the reactants' complex": ["O -0.302 0.156 -2.296", "Si -1.542 -0.043 -1.244", "O -2.796 0.835 -1.849", "O -2.016 -1.605 -1.224", "O -1.133 0.517 0.226", "Ga 0.155 0.087 1.487", "O -0.037 -1.551 2.300", "O 0.343 1.613 2.501", "O 1.796 -0.131 0.472", "O -1.179 3.253 0.351", "O 0.231 3.441 0.596", "O 1.855 -2.369 -0.837", "O -0.462 -3.238 0.281", "O 1.564 1.890 -1.223", "H 0.386 0.811 -2.038", "H -3.655 0.766 -1.406", "H -1.483 -2.256 -0.699", "H -0.713 -1.539 2.995", "H 1.067 1.555 3.143", "H 1.848 -1.002 -0.056", "H 1.874 0.615 -0.192", "H -1.252 2.267 0.242", "H 0.383 2.889 1.423", "H 1.029 -2.809 -0.514", "H 1.697 -2.190 -1.777", "H -0.357 -2.724 1.130", "H -0.699 -4.146 0.522", "H 2.281 2.356 -1.679", "H 1.118 2.553 -0.636"], "saddle 1": ["O -0.560 -2.957 -1.672", "Si -0.528 -1.320 -1.576", "O 0.413 -0.709 -2.798", "O -2.091 -0.897 -1.745", "O 0.149 -0.808 -0.204", "Ga 0.069 0.709 0.864", "O 2.501 -0.621 3.454", "O 1.665 1.158 1.652", "O -1.514 0.931 1.775", "O 0.329 -2.568 1.837", "O 0.070 -1.453 2.716", "O -2.884 1.403 -0.519", "O -0.238 2.172 -0.431", "O 1.208 1.910 -2.570", "H 2.342 0.081 2.765", "H 0.175 -0.935 -3.711", "H -2.425 -0.055 -1.345", "H 3.212 -1.175 3.098", "H 2.303 1.495 1.004", "H -1.182 2.182 -0.712", "H 1.031 0.953 -2.734", "H -3.773 1.788 -0.546", "H 0.319 -2.106 0.960", "H 2.158 1.971 -2.385", "H -1.674 0.170 2.353", "H -2.671 1.223 0.432", "H 0.339 2.135 -1.267", "H 0.979 -1.247 3.077", "H 0.279 -3.430 -1.774"], "intermediate 1": ["O -2.018 1.963 0.291", "Si -0.511 1.605 -0.226", "O 0.456 2.940 -0.151", "O -0.696 1.157 -1.815", "O 0.205 0.493 0.666", "Ga 0.556 -1.316 0.592", "O 0.837 -2.196 2.174", "O 1.199 -2.052 -0.989", "O -1.363 -1.926 0.370", "O 3.566 -1.182 -0.390", "O 2.865 -0.599 0.731", "O -3.025 -0.205 1.682", "O 3.080 1.989 0.127", "O -1.949 -1.325 -2.150", "H -2.468 1.256 0.811", "H 0.252 3.717 -0.692", "H 0.106 1.085 -2.356", "H 1.728 -2.023 2.510", "H 0.693 -1.753 -1.759", "H -1.993 -1.384 0.911", "H -1.657 -1.792 -0.580", "H 2.782 -1.578 -0.876", "H 2.904 0.384 0.527", "H -2.864 -0.136 2.637", "H -3.973 -0.395 1.599", "H 2.205 2.433 0.060", "H 3.564 2.478 0.809", "H -1.591 -0.408 -2.141", "H -2.888 -1.233 -2.372"], "saddle 2": ["O 1.702 -2.518 -1.044", "Si 0.239 -1.780 -0.995", "O -0.578 -2.209 -2.335", "O -0.502 -2.320 0.386", "O 0.383 -0.183 -0.808", "Ga -0.713 1.180 -0.207", "O -2.301 1.255 -1.134", "O 0.286 2.705 0.008", "O 2.278 1.976 1.702", "O -2.035 -0.510 1.709", "O -1.173 0.642 1.613", "O 3.081 0.495 -0.474", "O -2.781 -0.780 -2.802", "O 0.771 0.384 3.017", "H 2.214 -2.476 -1.866", "H -1.420 -1.711 -2.540", "H -0.808 -3.239 0.427", "H -2.467 2.131 -1.512", "H -0.265 3.479 0.202", "H 1.441 1.020 2.553", "H 1.562 2.392 1.153", "H 2.141 0.246 -0.636", "H -1.496 -1.236 1.296", "H 2.744 1.417 1.035", "H 3.540 -0.349 -0.350", "H -2.654 -0.002 -2.192", "H -3.582 -1.225 -2.485", "H -0.217 0.483 2.371", "H 0.611 0.733 3.910"], "intermediate 2": ["O 2.007 -2.282 -1.224", "Si 0.402 -2.498 -1.415", "O 0.329 -3.737 -2.489", "O -0.330 -2.920 0.015", "O -0.386 -1.191 -1.922", "Ga -0.952 0.363 -1.142", "O -2.343 1.105 -2.050", "O 0.571 1.548 -1.100", "O 2.516 0.126 -0.047", "O -2.109 -1.048 0.922", "O -1.194 0.060 0.718", "O -1.794 2.414 1.933", "O 0.090 3.605 0.387", "O 1.081 -0.331 2.155", "H 3.408 0.477 0.097", "H -0.541 -4.102 -2.708", "H 0.053 -3.628 0.555", "H -2.698 1.882 -1.592", "H 0.412 2.389 -0.543", "H 2.116 -0.036 0.854", "H 1.390 1.090 -0.731", "H -1.654 1.500 1.577", "H -1.528 -1.827 0.727", "H -1.543 2.365 2.868", "H 2.296 -1.430 -0.812", "H -0.621 3.262 0.992", "H -0.314 4.338 -0.102", "H 1.116 -1.266 2.406", "H 0.220 -0.227 1.673"], "saddle 3": ["O -1.079 -2.029 -0.868", "Si 0.491 -1.708 -0.559", "O 0.919 -2.287 0.892", "O 1.527 -2.409 -1.608", "O 0.666 -0.054 -0.603", "Ga -0.718 1.255 -0.271", "O -1.738 1.464 -1.786", "O 0.193 2.681 0.444", "O 1.771 1.581 2.363", "O -2.801 -0.414 0.615", "O -1.741 0.449 1.102", "O 2.833 0.664 0.180", "O -2.122 -0.901 -2.995", "O 0.043 -0.606 2.806", "H -1.472 -1.691 -1.733", "H 0.631 -1.762 1.685", "H 1.408 -2.271 -2.560", "H -1.401 2.174 -2.353", "H -0.392 3.433 0.621", "H 1.229 0.815 2.656", "H 1.147 2.107 1.800", "H 1.746 0.327 -0.284", "H -2.304 -1.151 0.188", "H 3.197 1.403 -0.335", "H 2.565 1.039 1.088", "H -1.576 -0.965 -3.793", "H -1.988 0.025 -2.652", "H -0.737 -0.250 2.302", "H -0.298 -0.920 3.657"], "intermediate 3": ["O -1.255 -2.032 -2.356", "Si 0.236 -2.075 -1.713", "O 0.746 -3.614 -1.494", "O 1.402 -1.404 -2.617", "O 0.113 -1.251 -0.267", "Ga -1.315 0.119 0.446", "O -0.985 -0.294 2.226", "O -2.617 -0.715 -0.571", "O 1.139 1.344 2.474", "O -0.170 2.689 0.489", "O -0.188 1.472 -0.299", "O 2.320 -0.596 0.923", "O -2.579 1.707 1.025", "O 1.711 1.206 -2.159", "H -1.922 -1.533 -1.793", "H 0.114 -4.258 -1.140", "H 1.534 -0.417 -2.524", "H -0.626 -1.190 2.313", "H -3.365 -0.131 -0.764", "H 0.349 0.747 2.588", "H 1.397 1.643 3.359", "H 0.994 -1.028 0.199", "H 0.399 2.422 1.258", "H 2.924 -0.200 0.275", "H 2.046 0.149 1.513", "H -2.946 1.626 1.921", "H -1.944 2.460 1.052", "H 1.022 1.378 -1.461", "H 1.467 1.775 -2.904"], "saddle 4": ["O -0.329 2.527 -1.864", "Si 0.340 1.101 -2.277", "O -0.764 -0.115 -2.280", "O 0.886 1.219 -3.817", "O 1.504 0.643 -1.220", "Ga 0.582 -1.171 0.634", "O 0.485 -2.058 -0.980", "O 2.136 -0.597 1.413", "O -0.077 -2.548 1.920", "O -0.803 0.099 0.878", "O -2.040 -0.238 0.207", "O 2.356 2.078 0.867", "O -2.584 -2.702 1.306", "O -0.396 2.720 0.832", "H -0.434 2.712 -0.894", "H -0.377 -0.981 -1.961", "H 1.511 1.927 -4.032", "H 0.058 -2.922 -0.876", "H 2.224 -0.950 2.311", "H -1.070 -2.719 1.772", "H 0.376 -3.407 1.877", "H -0.639 1.763 0.958", "H -1.817 -0.121 -0.749", "H 1.888 1.294 -0.573", "H 1.470 2.457 1.045", "H -3.209 -2.603 2.041", "H -2.566 -1.824 0.855", "H -1.037 3.239 1.340", "H 2.326 1.175 1.267"], "the products' complex": ["O 0.031 1.671 2.161", "Si 1.555 1.439 1.642", "O 2.483 2.036 2.850", "O 1.937 2.230 0.266", "O 1.818 -0.164 1.353", "Ga -1.311 -0.964 -0.409", "O -1.765 0.501 0.608", "O -2.217 -1.018 -2.001", "O 0.583 -0.895 -0.885", "O -0.884 -3.588 0.035", "O -1.364 -2.426 0.767", "O 0.510 -2.014 2.715", "O 0.960 1.335 -2.181", "O -1.557 1.403 -3.105", "H -0.684 1.243 1.604", "H 3.444 2.057 2.731", "H 0.043 1.476 -2.551", "H -2.206 1.182 0.077", "H -1.947 -1.763 -2.560", "H 1.562 1.943 -0.600", "H 1.152 -0.728 -0.078", "H -1.700 -4.108 -0.076", "H 0.057 -1.687 3.507", "H 1.376 -0.829 1.963", "H -0.210 -2.194 2.059", "H 0.781 -0.113 -1.495", "H 1.571 1.395 -2.930", "H -2.151 2.056 -2.706", "H -1.867 0.525 -2.762"]}, "run_times": ["search by a learned potential (OrbMol-v2) plus a model of solvation (29 atoms): 759 s on 32 vCPUs (AMD EPYC).", "convergence of saddles, with the descents to their ends, by B3LYP-D4 in C-PCM water, in PySCF, 12 runs (29 atoms): 373 to 1,364 s each on 16 vCPUs (AMD EPYC, Intel Xeon).", "relaxation of the lowest candidates by B3LYP-D4 in C-PCM water, in PySCF, 11 runs (29 atoms): 86 to 625 s each on 16 vCPUs (AMD EPYC, Intel Xeon).", "search by a learned potential (OrbMol-v2) plus a model of solvation, 7 runs (11 to 29 atoms): 90 to 2,484 s each on 16 vCPUs (AMD EPYC, Intel Xeon).", "vibrations by B3LYP-D4 in C-PCM water, in PySCF, 13 runs (29 atoms): 805 to 1,271 s each on 32 vCPUs (AMD EPYC).", "def2-TZVPD single points in PySCF, in four functionals in SMD water, and in ωB97M-V also in C-PCM and a vacuum, 15 runs (29 atoms): 647 to 1,180 s each on 8 vCPUs (AMD EPYC, Intel Xeon).", "relaxation of the lowest candidates by B3LYP-D4 in C-PCM water, in PySCF (16 atoms): 218 s on 8 vCPUs (AMD EPYC).", "vibrations by B3LYP-D4 in C-PCM water, in PySCF (16 atoms): 233 s on 16 vCPUs (AMD EPYC).", "relaxation of the lowest candidates by B3LYP-D4 in C-PCM water, in PySCF, 4 runs (4 to 13 atoms): 19 to 161 s each on 4 vCPUs (AMD EPYC, Intel Xeon).", "vibrations by B3LYP-D4 in C-PCM water, in PySCF, 4 runs (4 to 13 atoms): 13 to 250 s each on 4 vCPUs (AMD EPYC, Intel Xeon).", "search by a learned potential (OrbMol-v2) plus a model of solvation, 2 runs (4 to 9 atoms): 60 to 208 s each on 4 vCPUs (AMD EPYC).", "def2-TZVPD single points in PySCF, in four functionals in SMD water, and in ωB97M-V also in C-PCM and a vacuum, 5 runs (4 to 16 atoms): 22 to 348 s each on 4 vCPUs (AMD EPYC, Intel Xeon)."]}